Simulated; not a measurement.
{"formula": "Ga2AsP", "space_group": "R3m", "property": "self-trapping of a carrier as a small polaron", "of": {"carrier": "hole"}, "method": {"name": "r²SCAN supercell at one k-point, searched from several distortions in PBEsol, with the carrier's self-interaction avoided by taking its energy from an orbital of the distorted, neutral cell and its forces from a run with a twentieth of it", "program": "VASP 6.6.1, with our DFT code for the permittivities", "known_error": "In 34 cases in oxides and halides, of which only three were free holes, it agreed with measurement on whether a carrier traps itself."}, "notes": ["A starting distortion around a single atom was calculated for As, Ga and P.", "The remaining notes are on the crystal's structure and ground state.", "The gap in r²SCAN is typically 20 to 30% too narrow, by our tests."], "caution": "The crystal's structure or ground state is in some doubt; see the notes after the results.", "structure": {"cell": {"a": 3.93, "c": 19.261}, "sites": [["Ga", "3a", 0, 0, 0], ["Ga", "3a", 0, 0, 0.4952], ["As", "3a", 0, 0, 0.6224], ["P", "3a", 0, 0, 0.1226]], "relaxed_in": "r²SCAN", "starting_structure": "a calculated one from the Materials Project"}, "values": {"trapping_energy_eV": 0.0}, "ground_state": {"method": "r²SCAN", "program": "our DFT code", "energy_above_hull_meV_per_atom": 10, "magnetic_order": "none"}, "notes_on_the_results": {"notes": ["The supercell has 48 atoms, and its images lie 10.4 Å apart. In that cell, at one mean-value k-point, away from Γ, VASP relaxed four starting distortions with PBEsol, in which none bound the hole, and then the likeliest of them with r²SCAN. In r²SCAN, at that k-point, the undistorted cell's highest filled orbital is 42% on As, 29% on P and 29% on Ga, counting only what lies within spheres about the atoms.", "No self-trapped hole was found. From the likeliest starting structure it spread too far to count as localised in both functionals, even when the forces that it exerts on the atoms were artificially increased. So the trapping energy is given as 0. A large polaron, wider than the cell, isn't ruled out.", "The remaining notes are on the crystal's structure and ground state.", "Another structure of this formula, one from Alexandria in space group I-42d, lies 6 meV per atom below the crystal."]}, "run_times": {"this_property": ["Our DFT code, r²SCAN single point (4 atoms, 108 k-points): 2 s on 4 vCPUs (AMD EPYC 9R45).", "Our DFT code, r²SCAN DFPT Γ-point phonons, permittivity and Born charges with their ground state (4 atoms, 256 k-points, 864-point k-mesh for the density and further k-points of its own for the field's response): 1.8 min on 4 vCPUs (AMD EPYC)."]}}